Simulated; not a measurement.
{"formula": "BaS2", "space_group": "C2/c", "property": "point defect", "of": {"defect": "As on S's site"}, "method": {"name": "HSE06 supercell at one k-point, with the atoms held where r²SCAN+rVV10 left them after a search in PBEsol, and corrected for its size", "program": "VASP 6.6.1, with our DFT code for the band gap and the permittivities, and pydefect 0.10.1 for the correction", "known_error": "Only two deep acceptors' levels were checked, which were 0.06 and 0.13 eV deeper than measured."}, "notes": ["Charges from +1 to −1 were calculated, in a supercell of 48 atoms whose images lie 9.5 Å apart. There, at one mean-value k-point, away from Γ, VASP relaxed twelve defect structures with PBEsol, and then, with r²SCAN+rVV10, the best at each charge that the defect held. A relaxation stops, often at its first step in the second functional, once it is predicted to gain under 4 meV more in the first or 8 meV in the second, and that gain is counted. One that runs out of steps may have up to 50 meV left. The size correction (after Kumagai and Oba) uses a static permittivity of 8.1 to 10.0 by axis.", "Each charge's spin was chosen at a k-point that splits degenerate levels, and in PBEsol unless another came close there, so a higher one may be the true one. Only the nearest neighbours are listed, so longer bonds may be left out.", "The remaining notes are on the crystal's structure and ground state.", "The gap in r²SCAN+rVV10 is typically 20 to 30% too narrow, by our tests."], "caution": "Some of these results are doubtful; see the notes after them.", "structure": {"cell": {"a": 9.302, "b": 4.739, "c": 9.03, "beta": 118.32}, "sites": [["Ba", "4e", 0, 0.1437, 0.25], ["S", "8f", 0.1612, 0.353, 0.0221]], "relaxed_in": "r²SCAN+rVV10", "starting_structure": "a measured one from the Crystallography Open Database"}, "values": {"host_band_gap_eV": 2.71, "stable_charges": [1, 0, -1], "transition_levels": [{"charges": "+1/0", "above_valence_band_eV": 0.69, "below_conduction_band_eV": 2.02}, {"charges": "0/-1", "above_valence_band_eV": 1.53, "below_conduction_band_eV": 1.18}]}, "ground_state": {"method": "r²SCAN+rVV10", "program": "our DFT code", "energy_above_hull_meV_per_atom": 6, "magnetic_order": "none"}, "notes_on_the_results": {"notes": ["VASP then ran HSE06 on three of the defect's structures and on the perfect cell, with the atoms held. Those are the states that were stable in r²SCAN or might become so, and the hybrid hasn't tested any other charge. The valence-band top is the perfect cell's highest level, moved by r²SCAN's step from its k-point to the true top, and the gap of 2.7 eV is HSE06's by our DFT code.", "As the Fermi level rises through the gap, the defect's charge goes from +1 to 0, then −1. (+1/0) lies 0.69 eV above the valence-band top and 2.02 eV below the conduction-band bottom. (0/−1) lies 1.53 eV above the valence-band top and 1.18 eV below the conduction-band bottom.", "Counting from the valence-band top, the study from r²SCAN+rVV10's energies, in the same gap, has (+1/0) at 0.58 eV; (0/−1) at 1.52 eV.", "At a charge of −1, it has 2 S at 2.32 Å, where S had 1 S at 2.11 Å, and lies 0.7 Å off the site, and one S atom has moved 0.8 Å towards the defect's site. At a charge of 0, with one unpaired electron and 55% of the atoms' spin on one As, it has 2 S at 2.22 Å, where S had 1 S at 2.11 Å, and lies 0.7 Å off the site, and one S atom has moved 0.9 Å towards the defect's site. At a charge of +1, with two unpaired electrons and 61% of the atoms' spin on one As, it has 1 S at 2.18 Å, where S had 1 S at 2.11 Å.", "In r²SCAN another spin lay about as low at a charge of +1. The hybrid wasn't run with that spin, so such a charge may be more stable than it seems here.", "HSE06 often makes so wide a gap too narrow, by a few tenths of an eV or, in the widest, by over 2 eV, so levels may lie further from one edge or both than is given, and one just inside the true gap may be missed.", "The remaining notes are on the crystal's structure and ground state.", "Learned potentials relaxed some other structures of this formula and put them higher, and DFT didn't calculate them, so one may still be lower."]}, "run_times": {"this_property": ["Our DFT code, r²SCAN single point, 2 runs (6 atoms): 5 s (64 k-points) and 9 s (240 k-points) on 4 vCPUs (AMD EPYC).", "Our DFT code, r²SCAN single point with band energies, 3 runs (6 atoms): from 6 s (64 k-points, bands at 20 k-points) to 10 s (64 k-points, bands at 103 k-points) on 4 vCPUs (AMD EPYC), summing to 23 s.", "Our DFT code, HSE06 single point with band energies (6 atoms, 64 k-points, bands at 2 k-points): 34 s on 16 vCPUs (AMD EPYC).", "Our DFT code, r²SCAN DFPT Γ-point phonons, permittivity and Born charges with their ground state (6 atoms, 98 k-points, further k-points of its own for the field's response): 12 s on 16 vCPUs (AMD EPYC).", "pydefect, finite-size charge corrections, 14 runs: 2 s each on 4 vCPUs (AMD EPYC), summing to 28 s.", "Its runs, timed or not, include those on the perfect crystal, and the semilocal search for the defect's structures."]}}